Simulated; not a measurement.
{"formula": "Ba3CrSb2O9", "space_group": "P-3m1", "property": "electric field gradients and quadrupole couplings", "method": {"name": "r²SCAN+U (U = 1 eV on Cr)", "program": "dft", "known_error": "In our tests on 74 crystals, none a known magnet or with a U, 83 quadrupole couplings lay typically 10% from the measured ones, but small ones can be far off, and in four salts with nearly degenerate d orbitals Fe's Mössbauer splittings were mostly 1.6 to 3 times too large."}, "notes": ["The gradients are for atoms at rest. Vzz is the tensor's principal value of largest size. A coupling is the size of eQVzz/h, for the isotope's tabulated quadrupole moment Q (Stone, IAEA, INDC(NDS)-0833, 2021). A site's number counts its element's sites in the structure's order.", "Spin–orbit coupling is left out, which can move the gradients at and beside Sb. In our tests it moved some heavy elements' by next to nothing, and Bi's in Bi₂Se₃ by over half.", "The gradients are those of the magnetic state, whose order, uneven filling of the orbitals or slight distortion can give a site a gradient or an asymmetry that the structure's symmetry forbids. Where it makes a site's atoms differ, the largest is given. An NQR line leaves out the hyperfine field of that order, which would split it.", "The remaining notes are on the crystal's structure and ground state.", "r²SCAN+U can choose the wrong magnetic order, or give one to a crystal that really has none."], "caution": "Some of these results are doubtful; see the notes after them.", "values": {"sites": {"Ba1": {"Vzz_1e21_V_per_m2": -2.31, "asymmetry": 0.0, "isotope": "137Ba", "quadrupole_coupling_size_MHz": 13.2, "highest_NQR_line_MHz": 6.59}, "Ba2": {"Vzz_1e21_V_per_m2": 1.41, "asymmetry": 0.0, "isotope": "137Ba", "quadrupole_coupling_size_MHz": 8.04, "highest_NQR_line_MHz": 4.02}, "Cr": {"Vzz_1e21_V_per_m2": -0.68, "asymmetry": 0.0, "isotope": "53Cr", "quadrupole_coupling_size_MHz": 2.48, "highest_NQR_line_MHz": 1.24}, "Sb": {"Vzz_1e21_V_per_m2": -1.32, "asymmetry": 0.0, "Vzz_axis": "along c", "isotope": "121Sb", "quadrupole_coupling_size_MHz": 17.4, "highest_NQR_line_MHz": 5.22}, "O1": {"Vzz_1e21_V_per_m2": 13.5, "asymmetry": 0.0, "isotope": "17O", "quadrupole_coupling_size_MHz": 8.34, "highest_NQR_line_MHz": 2.5}, "O2": {"Vzz_1e21_V_per_m2": 10.9, "asymmetry": 0.0, "isotope": "17O", "quadrupole_coupling_size_MHz": 6.77, "highest_NQR_line_MHz": 2.03}}}, "structure": {"cell": {"a": 5.797, "c": 7.109}, "sites": [["Ba", "1a", 0, 0, 0], ["Ba", "2d", "1/3", "2/3", 0.3382], ["Cr", "1b", 0, 0, 0.5], ["Sb", "2d", "1/3", "2/3", 0.8244], ["O", "3e", 0.5, 0, 0], ["O", "6i", 0.1673, 0.8327, 0.6679]], "relaxed_in": "r²SCAN+U (U = 1 eV on Cr)", "starting_structure": "a calculated one from the Alexandria database"}, "ground_state": {"method": "r²SCAN+U", "program": "dft", "energy_above_hull_meV_per_atom": 40, "magnetic_order": "ferromagnetic"}, "notes_on_the_results": {"notes": ["By Löwdin's projections, Sb's p orbital along the axis of Vzz holds 0.60 electrons, and the two across it 0.59 each on average. These counts move charge from anions to cations, so they compare only between sites with like neighbours, and to about 0.03 electron. In our tests an imbalance of under 0.2 electron followed the gradient poorly.", "At Ba1, Ba2, Cr, O1 and O2, a coarser mesh of k-points may change the gradient by up to a quarter, or by 0.04 × 10²¹ V/m² where it is small.", "The remaining notes are on the crystal's structure and ground state.", "The electrons with a U may settle in several states, and this is the lowest that a search found in this cell.", "The ground state's Fermi level lies about 1.4 eV above a gap of about 0.4 eV, with 1 electron between them for every 15 atoms.", "The crystal comes out as a metal with its U, which suits insulators: a U favours moments, and an order of charges or orbitals that would open a gap can be missed."]}, "run_times": {"this_property": ["r²SCAN+U single point with electric field gradients, 2 runs (15 atoms, spin-polarised): 20 s (525 k-points) and 39 s (972 k-points) on 16 vCPUs (AMD EPYC).", "r²SCAN+U single point (15 atoms, 576 k-points, spin-polarised): 33 s on 16 vCPUs (AMD EPYC).", "Together these used 25 vCPU-minutes."]}}